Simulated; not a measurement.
{"formula": "GaCl2", "space_group": "Pnna", "property": "dielectric response", "method": {"name": "r²SCAN perturbation theory for the field, and r²SCAN+rVV10 finite displacements for the vibrations, at 0 K", "program": "dft", "known_error": "In our tests against measurements, in r²SCAN, electronic permittivities of main-group and closed-shell compounds were typically 4% too high (65 crystals), and static ones under 20 were 4% off (85, mostly measured at room temperature)."}, "notes": ["The indices and the reflectance, at normal incidence, hold well below the gap and above the vibrations, and the polarisability is by Clausius and Mossotti's relation. A single permittivity is a mean over directions, and the single index and the reflectance follow from the mean electronic permittivity. The principal indices are listed lowest first, and the birefringence is their spread.", "Tensors have x along a and y in the plane of a and b, and a Born tensor is that of the atom at its site's listed position, with a row for each direction of the field. An element's sites are numbered in the structure's order.", "The listed frequencies are harmonic, at Γ and transverse, with each degenerate set given once. Stability away from Γ wasn't calculated.", "The remaining notes are on the crystal's structure and ground state.", "A real form can lie above another if it is made at high pressure or temperature. DFT can also misrank two forms, as r²SCAN puts rutile above anatase, and hcp Co above bcc.", "The gap of a halide in r²SCAN+rVV10 is typically 25 to 35% too narrow, by our tests."], "caution": "The crystal's structure or ground state is in some doubt; see the notes after the results.", "values": {"static_permittivity": 17.7, "electronic_permittivity": 3.45, "ionic_permittivity": 14.3, "refractive_index": 1.86, "principal_refractive_indices": [1.823, 1.843, 1.904], "birefringence": 0.081, "reflectance_below_the_gap": 0.09, "electronic_polarisability_Å3_per_formula_unit": 8.45, "static_permittivity_tensor": [[18.9, 0, 0], [0, 19.5, 0], [0, 0, 14.7]], "electronic_permittivity_tensor": [[3.62, 0, 0], [0, 3.4, 0], [0, 0, 3.32]], "born_charges_e": [{"site": "Ga1", "mean": 2.62, "tensor": [[3.02, 0.22, 0], [0.28, 2.57, 0], [0, 0, 2.27]]}, {"site": "Ga2", "mean": 2.08, "tensor": [[2.34, 0, 0], [0, 2.03, 0.23], [0, 0.37, 1.86]]}, {"site": "Cl1", "mean": -1.19, "tensor": [[-1.67, 0.16, 0.44], [0.16, -1.17, -0.19], [0.41, -0.16, -0.72]]}, {"site": "Cl2", "mean": -1.16, "tensor": [[-1.01, 0.27, -0.29], [0.28, -1.13, -0.42], [-0.24, -0.39, -1.34]]}], "infrared_active_frequencies_cm-1": [38, 45, 53, 54, 61, 63, 66, 69, 74, 78, 84, 92, 112, 127, 129, 139, 150, 155, 165, 339, 347, 357, 357, 372, 381], "permittivity_that_each_adds": [3.6, 3.32, 2.87, 0.01, 1.2, 0.97, 0.02, 0.1, 0.83, 0.04, 0.02, 0.0, 0.07, 0.19, 0.04, 0.14, 0.2, 0.11, 0.08, 0.0, 0.09, 0.17, 0.13, 0.05, 0.02], "other_optical_frequencies_cm-1": [22, 29, 36, 37, 39, 49, 51, 54, 56, 63, 63, 64, 67, 70, 76, 77, 80, 84, 85, 90, 102, 109, 118, 121, 134, 134, 135, 145, 154, 155, 156, 158, 160, 173, 336, 338, 339, 351, 354, 359, 364, 369, 371, 377], "highest_polar_longitudinal_frequency_cm-1": 394}, "structure": {"cell": {"a": 7.139, "b": 9.377, "c": 9.414}, "sites": [["Ga", "4c", 0.25, 0, 0.1818], ["Ga", "4d", 0.6697, 0.25, 0.25], ["Cl", "8e", 0.0066, 0.046, 0.3155], ["Cl", "8e", 0.1643, 0.6814, 0.4489]], "relaxed_in": "r²SCAN+rVV10", "starting_structure": "a measured one from the Crystallography Open Database"}, "ground_state": {"method": "r²SCAN+rVV10", "program": "dft", "energy_above_hull_meV_per_atom": 30, "magnetic_order": "none"}, "notes_on_the_results": {"notes": ["Of the 14.3 that the ions add to the mean permittivity, 3.60 comes from the vibration at 38 cm⁻¹ (kinetic energy 60% Ga and 40% Cl), 3.32 from that at 45 cm⁻¹ (85% Ga and 15% Cl) and 2.87 from that at 53 cm⁻¹ (55% Ga and 45% Cl). The polar vibrations' mean frequency, weighted by what each adds and taken over inverse squares, is 49 cm⁻¹.", "The lowest optical vibration's kinetic energy is 50% Ga and 50% Cl, and the highest one's 60% Cl and 40% Ga.", "The structure's symmetry forbids piezoelectricity.", "The remaining notes are on the crystal's structure and ground state.", "Its volume ends 6% smaller than in the measured structure from which it began, which is beyond the usual error.", "The crystal lies 30 meV per atom above another structure of this formula, one built by analogy with a form of GaBrCl, in space group C2/m."]}, "run_times": {"this_property": ["r²SCAN+rVV10 finite-difference Γ-point phonons with their ground state (24 atoms, 16 k-points): 1.8 min on 16 vCPUs (AMD EPYC).", "r²SCAN DFPT permittivity and Born charges with their ground state (24 atoms, 16 k-points, further k-points of its own for the field's response): 28 s on 16 vCPUs (AMD EPYC).", "Together these used 36 vCPU-minutes."]}}